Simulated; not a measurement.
{"title": "Co-reactant's ligand exchange, on α-cristobalite SiO₂(101) with 4.9 single silanols per nm²: first Sn(NMe₂)₄ binds at O–H and loses NMe₂ as HNMe₂; then H₂O replaces the grafted group's NMe₂ with OH, releasing HNMe₂ (twice); and in this step H₂O replaces the grafted group's NMe₂ with OH, releasing HNMe₂", "sort": "co-reactant's ligand exchange", "process": "Steps of this sort occur in a co-reactant's half-cycle of atomic layer deposition. These molecules and this surface are one of many combinations that were calculated for comparison, and need not be a working process.", "equation": "O–Sn(NMe₂)(OH)₂* + H₂O → O–Sn(OH)₃* + HNMe₂", "notation": "A star marks what is bound to the surface. The atoms before a grafted atom count the surface's hydrogens that its ligands have taken, and it may be bonded to more. NMe₂ is dimethylamido.", "surface": "α-cristobalite SiO₂(101) with 4.9 single silanols per nm², carrying the product of O–H* + Sn(NMe₂)₄ → O–Sn(NMe₂)₃* + HNMe₂, and then of O–Sn(NMe₂)₃* + H₂O → O–Sn(NMe₂)₂(OH)* + HNMe₂, and then of O–Sn(NMe₂)₂(OH)* + H₂O → O–Sn(NMe₂)(OH)₂* + HNMe₂. Its Sn atom is bonded to one O of the face's own", "molecules": ["Sn(NMe₂)₄, tetrakis(dimethylamido)tin (TDMASn)", "H₂O, water", "HNMe₂, dimethylamine"], "series": [{"series": "on α-cristobalite SiO₂(101) with 4.9 single silanols per nm²: first M(NMe₂)₄ binds at O–H and loses NMe₂ as HNMe₂; then H₂O replaces the grafted group's NMe₂ with OH, releasing HNMe₂ (twice); and in this step H₂O replaces the grafted group's NMe₂ with OH, releasing HNMe₂", "what_changes": "the central atom M", "here": "Sn"}, {"series": "on α-cristobalite SiO₂(101) with 4.9 single silanols per nm²: H₂O replaces one NMe₂ of grafted Sn(NMe₂)₄ after another", "what_changes": "the number of ligands already replaced", "here": 2}], "method": {"slab": "The slab was cut from the bulk crystal, with two sheets of tetrahedra. Its lowest layers are held at the bulk's places, and their cut bonds are capped with H. Its top was annealed with the learned potential PET-MAD-S 1.6, and r²SCAN+rVV10 then chose among several forms. The cell has r²SCAN+rVV10's own lattice constants. For this record DFT relaxed all but the 40 held atoms of the slab's 125 (SnSi₃₂C₂H₂₃NO₆₆), in a periodic cell of 12.86 by 12.86 Å at 99° (1.63 nm²) that is 25 Å high. Any DFT that went into making the slab beforehand, as for its lattice constants, was done in our DFT code, another plane-wave PAW code.", "dft": "Plane-wave PAW DFT in VASP 6.6.1, with a cutoff of 500 eV, the Γ point alone, Gaussian smearing of 0.01 eV and a dipole correction. Each gas is one molecule in a box, at the same cutoff. The PAW datasets are VASP's C_GW_new, H_GW, N_GW_new, O_GW_new, Si and Sn_d, whose projectors are applied in real space on slabs. Structures were converged on r²SCAN+rVV10's own forces, to 0.03 eV/Å unless a doubt says otherwise, by our optimiser, in which a learned potential only chooses the next point. Each energy is then a single point from a fresh start, with its total moment held at a whole number. Where a closed shell on a slab had orbitals that polarise easily, or a narrow gap, a start with opposed moments was tried too, and a triplet if that won, if the gap was narrow or, in r²SCAN+rVV10, if one atom had filled and empty levels close together. A molecule with a small gap was tried at other total moments. Other methods began from r²SCAN+rVV10's moments, and on a slab kept an open shell's total. The lowest state is given, and that search can miss a lower one. The values in HSE06-D3(BJ), rev-vdW-DF2 and RPBE are such single points on r²SCAN+rVV10's structures, and not those methods' own minima or saddles. RPBE has no dispersion term, so can put a state that dispersion binds, as it does a large adsorbed molecule, far too high. Short launches in RPBE start each run, seed its spins, and print the charges of r²SCAN+rVV10's orbitals, which they then hold still. Their energies and forces, of which VASP can warn, aren't used.", "search": "Paths were searched with the potential PET-MAD (PET-MAD-S 1.6, learned from r²SCAN without spin), with D3(BJ) added. From 1 choice of reacting atoms it relaxed 211 poses with the bonds half made, tried to climb from 23 of them to saddles, and drove the bonds from 20 other starts, and found 40 paths, repeats included. A second learned potential made 138 further searches for saddles and relaxed 200 poses of the adsorbed gas. 5 of the lowest paths were then tried in DFT. The record gives one that runs downhill from the gas if there is one, and otherwise the lowest, preferring those without side reactions. Each saddle has a negative curvature in DFT, and was followed down on both sides. A lower path, or another reaction altogether, may exist. Any barrier between the gas and the path's start wasn't searched for in DFT.", "clusters": "A value “on a cluster” is the slab's in HSE06-D3(BJ), plus the named method's less HSE06-D3(BJ)'s on C2H11NO4Sn, which is cut from each structure around the reacting atoms, with H on its 1 cut bonds. A gas is its own cluster. Those runs are PySCF's, all-electron and scalar-relativistic (X2C), with density fitting and no counterpoise correction. The functionals are in x2c-TZVPPall with added diffuse functions, and the VV10 and rVV10 terms are evaluated on densities that were converged without them. CCSD(T) is on restricted Hartree–Fock orbitals in x2c-TZVPPall, with a frozen core, and without the empty natural orbitals that MP2 and HSE06 hardly fill. MP2 adds those orbitals and the step to x2c-QZVPPall with diffuse functions, without extrapolating. Whatever the cluster leaves out, such as most of a molecule's binding by dispersion, stays the hybrid's. As a test of the cut, the change from r²SCAN+rVV10 to HSE06-D3(BJ) in the barrier differs by 0.01 eV between cluster and slab, or 4% of that value. In six other cases, ωB97M-V's values on a cluster lay a mean 0.07 eV (6%) from its values on the whole slab in our DFT code, mostly binding more, and 0.19 eV (25%) for one adsorption.", "zero_point_terms": "They are harmonic, from the vibrations of 18 atoms at and around the reacting bonds, with all the others held. Each is for r²SCAN+rVV10's own states, and needn't suit a method whose value is between others. DFT's are from central differences of 0.03 Å, which soften the turning of an X–H, so that a free H₂'s or HF's reads up to about 200i cm⁻¹. "}, "known_errors": ["This sort of step missed our check against measurements. Against 4 measured apparent activation energies, of silanes with silica's OH and of water with Al–CH₃, with zero-point terms added, r²SCAN+rVV10 was off by 0.27 eV on average (31% of their mean size), and too low in 2. On the same structures the error was 0.26 eV (30%) in HSE06-D3(BJ), 0.28 eV (33%) in rev-vdW-DF2, 0.48 eV (56%) in RPBE. Of 5 differences over 0.3 eV between those cases, r²SCAN+rVV10 had the right sign in 3, and was off by 0.45 eV (55%) on average. One reference was measured in supercritical CO₂, and one is our slope through two measured rates. No barrier of a metal precursor, or on a nitride, was checked. As a rough test of energies, one molecule's ligand exchanges in r²SCAN+rVV10 released this share of a whole cycle's measured heat, which includes the film's condensation: 72% for Al₂O₃. These checks, and any counts of repeated searches, are from calculations in our DFT code, another code. On our DFT code's structures for 81 cases, VASP's barriers and energies differed from that code's by a mean 0.016 eV in r²SCAN+rVV10 (1.4% of their mean size), by 0.009 eV or less in HSE06-D3(BJ) and RPBE (under 1%), and by 0.031 eV in rev-vdW-DF2 (3%). In the 38 quickest of 64 cases that were repeated whole, r²SCAN+rVV10's values differed by a median 0.013 eV (1%). But three of those searches ended with another path or site, and had values up to fourfold, or 1.5 eV, apart.", "In 97 random steps of this kind, searched with one potential, a second search with twice the tries found a path more than 0.1 eV lower, or one with no barrier, in 16, where barriers averaged 0.9 eV. Three slower ones hadn't ended, and neither search can find a mechanism that wasn't among its routes.", "In our DFT code, a finer k-mesh moved barriers and reaction energies by under 0.01 eV on average (under 1%), and by 0.17 eV at most.", "Energies are electronic ones, extrapolated to no smearing, with no zero-point, thermal or entropy terms and no spin–orbit coupling. They hold for this slab and coverage, and the slab's size wasn't varied for this case."], "reacting_bonds": {"site_and_mechanism": "at the grafted Sn, with the molecule's hydrogen going straight to the NMe₂", "bonds_to_form": ["H127–N113", "Sn111–O126"], "bonds_to_break": ["O126–H127"], "bonds_free_to_break_or_stay": ["Sn111–N113"]}, "outcome": "One saddle was found on the path. The path's largest rise is from the path's end to the products apart.", "values": [{"quantity": "barrier", "definition": "The energy of the saddle less that of the path's start.", "eV": {"r²SCAN+rVV10": 0.22, "CCSD(T) on a cluster": 0.36, "HSE06-D3(BJ)": 0.26, "rev-vdW-DF2": 0.18, "RPBE": 0.2, "ωB97M-V on a cluster": 0.37}, "agreement": "The slab's 3 methods with dispersion span 0.08 eV, or 36% of r²SCAN+rVV10's value.", "zero_point_term_to_add_eV": {"r²SCAN+rVV10": -0.1}}, {"quantity": "saddle's energy from the gas", "definition": "The energy of the saddle less that of the reactants apart. It's negative where the saddle lies below the gas's level.", "eV": {"r²SCAN+rVV10": -0.54, "CCSD(T) on a cluster": -0.27, "HSE06-D3(BJ)": -0.35, "rev-vdW-DF2": -0.47, "RPBE": 0.04, "ωB97M-V on a cluster": -0.3}, "agreement": "The slab's 3 methods with dispersion agree on the sign, and span 0.19 eV, or 35% of r²SCAN+rVV10's value. RPBE, without dispersion, has the opposite sign to r²SCAN+rVV10.", "zero_point_term_to_add_eV": {"r²SCAN+rVV10": 0.01}}, {"quantity": "reverse barrier", "definition": "The energy of the saddle less that of the path's end.", "eV": {"r²SCAN+rVV10": 0.9, "CCSD(T) on a cluster": 1.03, "HSE06-D3(BJ)": 0.88, "rev-vdW-DF2": 0.77, "RPBE": 0.75, "ωB97M-V on a cluster": 1.02}, "agreement": "The slab's 3 methods with dispersion span 0.13 eV, or 14% of r²SCAN+rVV10's value.", "zero_point_term_to_add_eV": {"r²SCAN+rVV10": -0.18}}, {"quantity": "largest rise", "definition": "Each method's own largest rise from one state to a later one, between the reactants and the products, among the states that it calculated. In r²SCAN+rVV10 it's from the path's end to the products apart.", "eV": {"r²SCAN+rVV10": 1.36, "CCSD(T) on a cluster": 1.3, "HSE06-D3(BJ)": 1.21, "rev-vdW-DF2": 1.2, "RPBE": 0.48, "ωB97M-V on a cluster": 1.29}, "agreement": "The slab's 3 methods with dispersion span 0.16 eV, or 12% of r²SCAN+rVV10's value.", "zero_point_term_to_add_eV": {"r²SCAN+rVV10": -0.13}}, {"quantity": "adsorption energy", "definition": "The energy of the path's start less that of the reactants apart. It's negative where the gas binds, before it reacts. Only places near the reacting sites were searched.", "eV": {"r²SCAN+rVV10": -0.76, "CCSD(T) on a cluster": -0.63, "HSE06-D3(BJ)": -0.61, "rev-vdW-DF2": -0.65, "RPBE": -0.17, "ωB97M-V on a cluster": -0.67}, "agreement": "The slab's 3 methods with dispersion agree on the sign, and span 0.15 eV, or 20% of r²SCAN+rVV10's value. RPBE, without dispersion, has the same sign as r²SCAN+rVV10.", "zero_point_term_to_add_eV": {"r²SCAN+rVV10": 0.11}}, {"quantity": "reaction energy", "definition": "The energy of the products apart less that of the reactants apart. It's negative where the step releases energy. The surface after was relaxed from this path's end, and may not be in its lowest form.", "eV": {"r²SCAN+rVV10": -0.09, "CCSD(T) on a cluster": -0.01, "HSE06-D3(BJ)": -0.02, "rev-vdW-DF2": -0.04, "RPBE": -0.24, "ωB97M-V on a cluster": -0.04}, "agreement": "The slab's 3 methods with dispersion agree on the sign, and span 0.07 eV. RPBE, without dispersion, has the same sign as r²SCAN+rVV10.", "zero_point_term_to_add_eV": {"r²SCAN+rVV10": 0.07}}, {"quantity": "reaction energy to the lowest product found", "definition": "The same equation's energy, to the lowest product found, which DFT relaxed from a like state that this or another case had reached on the same face. This case's series take this value. In it Sn111 is bonded to O98, O126, O121, O123 and O104; O126 is bonded to H128 and Sn111.", "eV": {"r²SCAN+rVV10": -0.23, "HSE06-D3(BJ)": -0.08, "rev-vdW-DF2": -0.12, "RPBE": -0.24}, "agreement": "The slab's 3 methods with dispersion agree on the sign, and span 0.15 eV, or 65% of r²SCAN+rVV10's value. RPBE, without dispersion, has the same sign as r²SCAN+rVV10."}, {"quantity": "reaction energy before anything leaves", "definition": "The energy of the path's end less that of the reactants apart.", "eV": {"r²SCAN+rVV10": -1.44, "CCSD(T) on a cluster": -1.3, "HSE06-D3(BJ)": -1.23, "rev-vdW-DF2": -1.24, "RPBE": -0.72, "ωB97M-V on a cluster": -1.32}, "agreement": "The slab's 3 methods with dispersion agree on the sign, and span 0.21 eV, or 15% of r²SCAN+rVV10's value. RPBE, without dispersion, has the same sign as r²SCAN+rVV10.", "zero_point_term_to_add_eV": {"r²SCAN+rVV10": 0.2}}, {"quantity": "desorption energy of what leaves", "definition": "The energy of the products apart less that of the path's end. It includes the surface's relaxation afterwards, and no barrier to it was searched for.", "eV": {"r²SCAN+rVV10": 1.36, "CCSD(T) on a cluster": 1.3, "HSE06-D3(BJ)": 1.21, "rev-vdW-DF2": 1.2, "RPBE": 0.48, "ωB97M-V on a cluster": 1.29}, "agreement": "The slab's 3 methods with dispersion agree on the sign, and span 0.16 eV, or 12% of r²SCAN+rVV10's value. RPBE, without dispersion, has the same sign as r²SCAN+rVV10.", "zero_point_term_to_add_eV": {"r²SCAN+rVV10": -0.13}}], "rate_constants": {"about": "log₁₀ of rates in s⁻¹ over one saddle at one site, by harmonic transition-state theory. Each takes its method's energies, and r²SCAN+rVV10's quantum vibrations of the atoms that the zero-point terms cover, with those under 50 cm⁻¹ raised to that. The spread is that of the methods with dispersion. It isn't the whole error, since tunnelling, other paths, anharmonic motion and the other atoms' entropy are left out. None is given where a barrier is too low for the theory, or from a molecule that the method binds by under 3kT. They haven't been checked against measurements, and aren't rates of growth or etching.", "tables": [{"of": "From the gas over the saddle. It's for a free site and an ideal gas at 1 Torr, and holds while adsorbed molecules mostly desorb again. None is given where they would mostly fill the site. The products lie above this saddle, so the whole step can be far slower.", "rates": [{"celsius": 200, "log10_per_second": {"r²SCAN+rVV10": null, "CCSD(T) on a cluster": 5.0, "HSE06-D3(BJ)": null, "rev-vdW-DF2": null, "RPBE": 1.7, "ωB97M-V on a cluster": null}}, {"celsius": 300, "log10_per_second": {"r²SCAN+rVV10": null, "CCSD(T) on a cluster": 4.5, "HSE06-D3(BJ)": null, "rev-vdW-DF2": null, "RPBE": 1.8, "ωB97M-V on a cluster": 4.8}}, {"celsius": 400, "log10_per_second": {"r²SCAN+rVV10": null, "CCSD(T) on a cluster": 4.2, "HSE06-D3(BJ)": 4.7, "rev-vdW-DF2": null, "RPBE": 1.8, "ωB97M-V on a cluster": 4.4}}]}, {"of": "From the path's start over the saddle. The molecule can desorb instead, so this doesn't rank gases by how readily they react. The products lie above this saddle, so the whole step can be far slower.", "rates": [{"celsius": 100, "log10_per_second": {"r²SCAN+rVV10": 11.1, "CCSD(T) on a cluster": 9.2, "HSE06-D3(BJ)": 10.5, "rev-vdW-DF2": 11.6, "RPBE": null, "ωB97M-V on a cluster": 9.1}, "spread_in_decades": 2.5}, {"celsius": 200, "log10_per_second": {"r²SCAN+rVV10": 11.5, "CCSD(T) on a cluster": 9.9, "HSE06-D3(BJ)": 11.0, "rev-vdW-DF2": 11.9, "RPBE": null, "ωB97M-V on a cluster": 9.9}, "spread_in_decades": 2.0}, {"celsius": 300, "log10_per_second": {"r²SCAN+rVV10": 11.7, "CCSD(T) on a cluster": 10.5, "HSE06-D3(BJ)": 11.3, "rev-vdW-DF2": 12.0, "RPBE": null, "ωB97M-V on a cluster": 10.4}, "spread_in_decades": 1.6}, {"celsius": 400, "log10_per_second": {"r²SCAN+rVV10": 11.9, "CCSD(T) on a cluster": 10.8, "HSE06-D3(BJ)": 11.6, "rev-vdW-DF2": 12.2, "RPBE": null, "ωB97M-V on a cluster": 10.8}, "spread_in_decades": 1.4}]}, {"of": "Backwards from the path's end over the saddle. The molecule can desorb instead, so this doesn't rank gases by how readily they react.", "rates": [{"celsius": 100, "log10_per_second": {"r²SCAN+rVV10": 3.3, "CCSD(T) on a cluster": 1.5, "HSE06-D3(BJ)": 3.6, "rev-vdW-DF2": 5.1, "RPBE": 5.3, "ωB97M-V on a cluster": 1.7}, "spread_in_decades": 3.6}, {"celsius": 200, "log10_per_second": {"r²SCAN+rVV10": 5.4, "CCSD(T) on a cluster": 4.1, "HSE06-D3(BJ)": 5.7, "rev-vdW-DF2": 6.8, "RPBE": 7.0, "ωB97M-V on a cluster": 4.2}, "spread_in_decades": 2.7}, {"celsius": 300, "log10_per_second": {"r²SCAN+rVV10": 6.9, "CCSD(T) on a cluster": 5.7, "HSE06-D3(BJ)": 7.0, "rev-vdW-DF2": 8.0, "RPBE": 8.2, "ωB97M-V on a cluster": 5.8}, "spread_in_decades": 2.3}, {"celsius": 400, "log10_per_second": {"r²SCAN+rVV10": 7.9, "CCSD(T) on a cluster": 6.9, "HSE06-D3(BJ)": 8.0, "rev-vdW-DF2": 8.8, "RPBE": 9.0, "ωB97M-V on a cluster": 6.9}, "spread_in_decades": 1.9}]}]}, "notes": ["This hydroxide can react further. The reaction energy leaves that out.", "HSE06-D3(BJ)'s exact exchange is on VASP's coarser grid (PRECFOCK = Fast). "], "states": {"about": "All of these are r²SCAN+rVV10's, unless a key names another method. An atom's number is its place in the cell, and a bonded neighbour is any atom within about 1.3 times the sum of the covalent radii, which at a saddle can be a mere contact. Energies count from the surface before the step, with any arriving gas far away. An imaginary wavenumber is from DFT's curvature along a direction that the optimiser's model gave, so its size is roughly a lower limit. Stiff vibrations are the harmonic ones above 1300 cm⁻¹, of the atoms around the reacting bonds alone. A slab's gap and edges are those of the whole thin slab at its k-points, surface states and underside included, so they aren't the material's own. Where a molecule has no bound empty level, its LUMO is a state of its box. The dipole is the whole cell's, and is positive where its positive end is on top. Bader's charges are from VASP's smooth valence density, in basins that critic2 found, and in tests lay up to 0.23 e from those of our DFT code (about 6% of Si's, and 10% of H's). ", "in_order": [{"state": "the surface before the step", "is": "a minimum", "lengths_Å": {"Sn111–N113": 1.99}, "bonded_neighbours_Å": {"Sn111": "O98 1.94, O123 1.97, O121 1.98, N113 1.99", "N113": "C114 1.46, C112 1.46, Sn111 1.99"}, "bader_charges_e": {"Sn111": 2.34, "N113": -1.25}, "gap_eV": {"r²SCAN+rVV10": 3.46, "HSE06-D3(BJ)": 4.5}, "band_edges_from_the_vacuum_eV": {"r²SCAN+rVV10": {"highest_filled": -5.86, "lowest_empty": -2.4}, "HSE06-D3(BJ)": {"highest_filled": -6.56, "lowest_empty": -2.05}}, "dipole_e_Å": 0.34}, {"state": "the arriving gas", "is": "a molecule of H₂O", "lengths_Å": {"O126–H127": 0.96}, "stiff_vibrations_per_cm": [1629, 3778, 3882], "bonded_neighbours_Å": {"O126": "H127 0.96, H128 0.96", "H127": "O126 0.96"}, "bader_charges_e": {"O126": -1.25, "H127": 0.62}, "homo_lumo_gap_eV": {"r²SCAN+rVV10": 7.19, "HSE06-D3(BJ)": 7.95}}, {"state": "the path's start", "is": "a minimum", "energy_eV": -0.76, "lengths_Å": {"H127–N113": 2.33, "Sn111–O126": 2.42, "O126–H127": 0.97, "Sn111–N113": 2.04}, "bonded_neighbours_Å": {"Sn111": "O98 1.95, O123 1.98, O121 2.01, O126 2.42, N113 2.04", "N113": "C114 1.46, C112 1.47, Sn111 2.04", "O126": "H127 0.97, H128 0.97, Sn111 2.42", "H127": "O126 0.97"}, "bader_charges_e": {"Sn111": 2.38, "N113": -1.2, "O126": -1.33, "H127": 0.69, "sum over the atoms from the gas": 0.02}, "gap_eV": {"r²SCAN+rVV10": 3.8, "HSE06-D3(BJ)": 4.83}, "dipole_e_Å": 0.25}, {"state": "the saddle", "is": "a saddle", "energy_eV": -0.54, "lengths_Å": {"H127–N113": 1.37, "Sn111–O126": 2.22, "O126–H127": 1.17, "Sn111–N113": 2.12}, "angles_deg": {"O126–H127–N113": 140, "Sn111–N113–H127": 77, "H127–O126–Sn111": 75, "N113–Sn111–O126": 67}, "imaginary_wavenumber_per_cm": 940, "bonded_neighbours_Å": {"Sn111": "O98 1.95, O123 1.98, O121 2.00, O126 2.22, N113 2.12", "N113": "C114 1.46, C112 1.47, Sn111 2.12", "O126": "H128 0.97, H127 1.17, Sn111 2.22", "H127": "O126 1.17"}, "bader_charges_e": {"Sn111": 2.42, "N113": -1.24, "O126": -1.28, "H127": 0.58}, "gap_eV": {"r²SCAN+rVV10": 4.45, "HSE06-D3(BJ)": 5.47}, "dipole_e_Å": 0.41}, {"state": "the path's end", "is": "a minimum", "energy_eV": -1.44, "lengths_Å": {"H127–N113": 1.02, "Sn111–O126": 1.99, "O126–H127": 2.3, "Sn111–N113": 2.27}, "bonded_neighbours_Å": {"Sn111": "O98 1.96, O126 1.99, O121 1.99, O123 2.01, N113 2.27", "N113": "H127 1.02, C112 1.47, C114 1.48, Sn111 2.27", "O126": "H128 0.96, Sn111 1.99", "H127": "N113 1.02"}, "bader_charges_e": {"Sn111": 2.46, "N113": -1.22, "O126": -1.24, "H127": 0.48}, "gap_eV": {"r²SCAN+rVV10": 5.34, "HSE06-D3(BJ)": 6.47}, "dipole_e_Å": 0.52}, {"state": "the surface after the step", "is": "a minimum", "lengths_Å": {"Sn111–O126": 1.94}, "stiff_vibrations_per_cm": [3607, 3663, 3800], "bonded_neighbours_Å": {"Sn111": "O98 1.93, O126 1.94, O121 1.96, O123 1.97", "O126": "H128 0.96, Sn111 1.94"}, "bader_charges_e": {"Sn111": 2.45, "O126": -1.23}, "gap_eV": {"r²SCAN+rVV10": 5.0, "HSE06-D3(BJ)": 6.22}, "band_edges_from_the_vacuum_eV": {"r²SCAN+rVV10": {"highest_filled": -7.94, "lowest_empty": -2.94}, "HSE06-D3(BJ)": {"highest_filled": -8.85, "lowest_empty": -2.63}}, "dipole_e_Å": 0.16}, {"state": "the leaving gas", "is": "a molecule of C₂H₇N", "lengths_Å": {"H127–N113": 1.01}, "bonded_neighbours_Å": {"N113": "H127 1.01, C112 1.45, C114 1.45", "H127": "N113 1.01"}, "bader_charges_e": {"N113": -1.14, "H127": 0.39}, "homo_lumo_gap_eV": {"r²SCAN+rVV10": 5.13, "HSE06-D3(BJ)": 5.61}}]}, "structures": {"about": "Positions in Å of the reacting groups and the atoms that hold them, with the vacuum along +z. The slab is periodic in its plane, so two bonded atoms may be printed a cell apart. The minima and saddles are r²SCAN+rVV10's.", "the path's start": "O98 1.04 11.29 13.66; Sn111 1.75 11.01 15.46; C112 -0.73 12.07 16.51; N113 0.20 10.95 16.78; C114 0.59 10.93 18.19; H115 -1.02 12.07 15.46; H116 -0.31 13.05 16.77; H117 -1.63 11.92 17.12; H118 -0.30 10.76 18.80; H119 1.06 11.86 18.53; H120 1.29 10.10 18.37; O121 2.47 12.87 15.65; O123 3.48 10.06 15.50; O126 0.91 8.75 15.27; H127 0.05 8.90 15.68; H128 0.79 8.19 14.48", "the saddle": "O98 1.09 11.31 13.65; Sn111 1.80 10.95 15.43; C112 -0.94 11.81 16.27; N113 0.12 10.90 16.71; C114 0.37 10.99 18.15; H115 -1.12 11.71 15.20; H116 -0.69 12.86 16.48; H117 -1.88 11.57 16.79; H118 -0.56 10.77 18.69; H119 0.71 11.99 18.44; H120 1.13 10.26 18.44; O121 2.44 12.82 15.75; O123 3.56 10.06 15.54; O126 0.85 8.94 15.54; H127 0.14 9.64 16.16; H128 0.48 8.49 14.78", "the path's end": "O98 0.94 11.06 13.82; Sn111 1.74 10.83 15.60; C112 -0.95 12.55 15.86; N113 -0.17 11.54 16.59; C114 0.08 11.93 17.99; H115 -1.09 12.22 14.83; H116 -0.38 13.48 15.86; H117 -1.92 12.72 16.33; H118 -0.87 12.17 18.49; H119 0.73 12.81 17.99; H120 0.57 11.11 18.51; O121 2.43 12.67 15.91; O123 3.56 10.04 15.24; O126 1.14 9.26 16.65; H127 -0.69 10.66 16.60; H128 1.80 8.56 16.62"}, "run_times": ["search for the lowest product with the learned potential PET-MAD and D3(BJ), 4 runs (128 to 149 atoms): 451 to 1,424 s each on 16 vCPUs (AMD EPYC).", "first guesses at the step's saddles with the learned potential PET-MAD and D3(BJ), 4 runs (128 to 149 atoms): 434 to 914 s each on 16 vCPUs (AMD EPYC, Intel Xeon).", "relaxations with a learned potential, and not DFT, 5 runs (118 to 139 atoms): 21 to 63 s each on one shared H100.", "checks of the proposed structures with the learned potential PET-MAD and D3(BJ), 5 runs (128 to 149 atoms): 64 to 207 s each on 8 vCPUs (AMD EPYC, Intel Xeon).", "search for the step's paths with the learned potential PET-MAD and D3(BJ) (128 atoms): 3,815 s on 16 vCPUs (Intel Xeon).", "searches for saddles and their ends with a learned potential, and not DFT, 3 runs (128 atoms): 6 to 146 s each on one shared H100.", "single points of a molecule or a capped cluster in HSE06-D3(BJ), ωB97M-V, r²SCAN+rVV10, in a triple-zeta basis, in PySCF, 7 runs (3 to 19 atoms): 15 to 318 s each on 8 vCPUs (AMD EPYC).", "CCSD(T) of a molecule or a capped cluster in a triple-zeta basis, with MP2 in a quadruple-zeta one, in PySCF, 4 runs (16 to 19 atoms): 304 to 807 s each on 16 vCPUs (AMD EPYC).", "CCSD(T) of a molecule or a capped cluster in a triple-zeta basis, with MP2 in a quadruple-zeta one, in PySCF, 3 runs (3 to 10 atoms): 9 to 193 s each on 8 vCPUs (AMD EPYC)."]}